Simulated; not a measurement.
{"series": "Responses to fields and strains: Fluorite oxides with 2 Sn on cation sites and 2 uncompensated anion vacancies, in a cell of 32 formula units, stress-free", "what_changes": "the host", "about": "These values are gathered from the members' own records, and the series may have further members that aren't given here. A pair of members is compared in the methods that have both. The methods disagree on it if two put it in opposite orders, each by more than any stated margin, and it's otherwise too close to tell if one is within that margin. Signs are counted likewise. A percentage is null where the mean size is within the margin. Agreement between methods doesn't show that they're right.", "quantities": [{"quantity": "the polar phase's mean static permittivity", "methods_and_checks": ["DFT, for one domain at 0 K, from structures that the learned potential PET-MAD proposed. Each functional has its own relaxations. Against measurements, the static permittivity of stress-free cells in r²SCAN+rVV10 had errors of −31 to +145% (8 values) in HfO2 and its alloys and −11 to +27% (6 values) in ZrO2 and its alloys."], "members": [{"member": "Hf0.5Zr0.5O2", "r²SCAN+rVV10": 23.9, "r²SCAN": 24.6, "PBEsol": 25.3, "LDA": 23.9, "HSE06": 23.7}, {"member": "HfO2", "r²SCAN+rVV10": 22.0, "r²SCAN": 22.7, "PBEsol": 23.4, "LDA": 22.3, "HSE06": 21.9}, {"member": "ZrO2", "r²SCAN+rVV10": 26.0, "r²SCAN": 26.8, "PBEsol": 27.4, "LDA": 25.7, "HSE06": 25.8}], "agreement": {"margin": 0.3, "all methods": {"on_each_member's_sign": {"agree": 3, "disagree": 0}, "on_each_pair's_order": {"agree": 3, "disagree": 0}}, "r²SCAN against r²SCAN+rVV10": {"on_each_member's_sign": {"agree": 3, "disagree": 0}, "on_each_pair's_order": {"agree": 3, "disagree": 0}, "mean_difference": 0.733, "mean_absolute_difference_as_percent_of_the_mean_size": 3.1, "mean_absolute_difference_in_changes_between_members_as_percent_of_their_mean_size": 2.5}, "PBEsol against r²SCAN+rVV10": {"on_each_member's_sign": {"agree": 3, "disagree": 0}, "on_each_pair's_order": {"agree": 3, "disagree": 0}, "mean_difference": 1.4, "mean_absolute_difference_as_percent_of_the_mean_size": 5.8, "mean_absolute_difference_in_changes_between_members_as_percent_of_their_mean_size": 0.0}, "LDA against r²SCAN+rVV10": {"on_each_member's_sign": {"agree": 3, "disagree": 0}, "on_each_pair's_order": {"agree": 3, "disagree": 0}, "mean_difference": 0.0, "mean_absolute_difference_as_percent_of_the_mean_size": 0.8, "mean_absolute_difference_in_changes_between_members_as_percent_of_their_mean_size": 15.0}, "HSE06 against r²SCAN+rVV10": {"on_each_member's_sign": {"agree": 3, "disagree": 0}, "on_each_pair's_order": {"agree": 3, "disagree": 0}, "mean_difference": -0.167, "mean_absolute_difference_as_percent_of_the_mean_size": 0.7, "mean_absolute_difference_in_changes_between_members_as_percent_of_their_mean_size": 2.5}}}, {"quantity": "the polar phase's e33, in C/m²", "methods_and_checks": ["DFT, for one domain at 0 K, from structures that the learned potential PET-MAD proposed. Each functional has its own relaxations. Signs are for an axis along the polarisation, as counted from the fluorite structure. This quantity wasn't checked against measurements in HfO2 or ZrO2."], "members": [{"member": "Hf0.5Zr0.5O2", "r²SCAN+rVV10": -1.32, "r²SCAN": -1.14, "PBEsol": -1.24, "LDA": -1.45, "HSE06": -1.11}, {"member": "HfO2", "r²SCAN+rVV10": -1.28, "r²SCAN": -1.15, "PBEsol": -1.21, "LDA": -1.36, "HSE06": -1.16}, {"member": "ZrO2", "r²SCAN+rVV10": -1.38, "r²SCAN": -1.15, "PBEsol": -1.29, "LDA": -1.56, "HSE06": -1.07}], "agreement": {"margin": 0.015, "all methods": {"on_each_member's_sign": {"agree": 3, "disagree": 0}, "on_each_pair's_order": {"agree": 0, "disagree": 3}}, "r²SCAN against r²SCAN+rVV10": {"on_each_member's_sign": {"agree": 3, "disagree": 0}, "on_each_pair's_order": {"agree": 0, "disagree": 0, "too_close_to_tell": 3}, "mean_difference": 0.18, "mean_absolute_difference_as_percent_of_the_mean_size": 13.6, "mean_absolute_difference_in_changes_between_members_as_percent_of_their_mean_size": 100.0}, "PBEsol against r²SCAN+rVV10": {"on_each_member's_sign": {"agree": 3, "disagree": 0}, "on_each_pair's_order": {"agree": 3, "disagree": 0}, "mean_difference": 0.08, "mean_absolute_difference_as_percent_of_the_mean_size": 6.0, "mean_absolute_difference_in_changes_between_members_as_percent_of_their_mean_size": 20.0}, "LDA against r²SCAN+rVV10": {"on_each_member's_sign": {"agree": 3, "disagree": 0}, "on_each_pair's_order": {"agree": 3, "disagree": 0}, "mean_difference": -0.13, "mean_absolute_difference_as_percent_of_the_mean_size": 9.8, "mean_absolute_difference_in_changes_between_members_as_percent_of_their_mean_size": 100.0}, "HSE06 against r²SCAN+rVV10": {"on_each_member's_sign": {"agree": 3, "disagree": 0}, "on_each_pair's_order": {"agree": 0, "disagree": 3}, "mean_difference": 0.213, "mean_absolute_difference_as_percent_of_the_mean_size": 16.1, "mean_absolute_difference_in_changes_between_members_as_percent_of_their_mean_size": 190.0}}}, {"quantity": "the polar phase's d33 with its plane clamped, in pm/V", "methods_and_checks": ["DFT, for one domain at 0 K, from structures that the learned potential PET-MAD proposed. Each functional has its own relaxations. Signs are for an axis along the polarisation, as counted from the fluorite structure. This quantity wasn't checked against measurements in HfO2 or ZrO2."], "members": [{"member": "Hf0.5Zr0.5O2", "r²SCAN+rVV10": -3.69, "r²SCAN": -3.17, "PBEsol": -3.64, "LDA": -4.13, "HSE06": -3.01}, {"member": "HfO2", "r²SCAN+rVV10": -3.43, "r²SCAN": -3.06, "PBEsol": -3.43, "LDA": -3.72, "HSE06": -3.07}, {"member": "ZrO2", "r²SCAN+rVV10": -3.96, "r²SCAN": -3.27, "PBEsol": -3.87, "LDA": -4.56, "HSE06": -2.95}], "agreement": {"margin": 0.05, "all methods": {"on_each_member's_sign": {"agree": 3, "disagree": 0}, "on_each_pair's_order": {"agree": 0, "disagree": 3}}, "r²SCAN against r²SCAN+rVV10": {"on_each_member's_sign": {"agree": 3, "disagree": 0}, "on_each_pair's_order": {"agree": 3, "disagree": 0}, "mean_difference": 0.527, "mean_absolute_difference_as_percent_of_the_mean_size": 14.3, "mean_absolute_difference_in_changes_between_members_as_percent_of_their_mean_size": 60.4}, "PBEsol against r²SCAN+rVV10": {"on_each_member's_sign": {"agree": 3, "disagree": 0}, "on_each_pair's_order": {"agree": 3, "disagree": 0}, "mean_difference": 0.0467, "mean_absolute_difference_as_percent_of_the_mean_size": 1.3, "mean_absolute_difference_in_changes_between_members_as_percent_of_their_mean_size": 17.0}, "LDA against r²SCAN+rVV10": {"on_each_member's_sign": {"agree": 3, "disagree": 0}, "on_each_pair's_order": {"agree": 3, "disagree": 0}, "mean_difference": -0.443, "mean_absolute_difference_as_percent_of_the_mean_size": 12.0, "mean_absolute_difference_in_changes_between_members_as_percent_of_their_mean_size": 58.5}, "HSE06 against r²SCAN+rVV10": {"on_each_member's_sign": {"agree": 3, "disagree": 0}, "on_each_pair's_order": {"agree": 0, "disagree": 3}, "mean_difference": 0.683, "mean_absolute_difference_as_percent_of_the_mean_size": 18.5, "mean_absolute_difference_in_changes_between_members_as_percent_of_their_mean_size": 122.6}}}, {"quantity": "the tetragonal phase's mean static permittivity", "methods_and_checks": ["DFT, for one domain at 0 K, from structures that the learned potential PET-MAD proposed. Each functional has its own relaxations. Against measurements, the static permittivity of stress-free cells in r²SCAN+rVV10 had errors of −31 to +145% (8 values) in HfO2 and its alloys and −11 to +27% (6 values) in ZrO2 and its alloys."], "members": [{"member": "Hf0.5Zr0.5O2", "note": "In r²SCAN and HSE06 the tetragonal cell has distorted with the cell's own period, and only 58 to 76% of the Hf and Zr that could have eight bonds keep them. That can halve its permittivity.", "r²SCAN+rVV10": 43.3, "r²SCAN": 41.0, "PBEsol": 43.2, "LDA": 39.3, "HSE06": 34.8}, {"member": "HfO2", "note": "In every method the tetragonal cell has distorted with the cell's own period, and only 49 to 71% of the Hf and Zr that could have eight bonds keep them. That can halve its permittivity. In r²SCAN+rVV10 the tetragonal cell would deform if it were wholly free, so its permittivity is only that of a held cell. The other methods weren't tested for that.", "PBEsol": 44.6, "LDA": 42.4, "HSE06": 36.8}, {"member": "ZrO2", "r²SCAN+rVV10": 42.4, "r²SCAN": 45.0, "PBEsol": 43.7, "LDA": 39.7}]}, {"quantity": "the monoclinic phase's mean static permittivity", "methods_and_checks": ["DFT, for one domain at 0 K, from structures that the learned potential PET-MAD proposed. Each functional has its own relaxations. Against measurements, the static permittivity of stress-free cells in r²SCAN+rVV10 had errors of −31 to +145% (8 values) in HfO2 and its alloys and −11 to +27% (6 values) in ZrO2 and its alloys."], "members": [{"member": "Hf0.5Zr0.5O2", "r²SCAN+rVV10": 19.8, "r²SCAN": 20.0, "PBEsol": 21.0, "LDA": 20.3, "HSE06": 19.2}, {"member": "HfO2", "r²SCAN+rVV10": 18.2, "r²SCAN": 18.6, "PBEsol": 19.5, "LDA": 18.6, "HSE06": 18.0}, {"member": "ZrO2", "r²SCAN+rVV10": 21.2, "r²SCAN": 21.5, "PBEsol": 22.1, "LDA": 20.9, "HSE06": 20.7}], "agreement": {"margin": 0.2, "all methods": {"on_each_member's_sign": {"agree": 3, "disagree": 0}, "on_each_pair's_order": {"agree": 3, "disagree": 0}}, "r²SCAN against r²SCAN+rVV10": {"on_each_member's_sign": {"agree": 3, "disagree": 0}, "on_each_pair's_order": {"agree": 3, "disagree": 0}, "mean_difference": 0.3, "mean_absolute_difference_as_percent_of_the_mean_size": 1.5, "mean_absolute_difference_in_changes_between_members_as_percent_of_their_mean_size": 6.7}, "PBEsol against r²SCAN+rVV10": {"on_each_member's_sign": {"agree": 3, "disagree": 0}, "on_each_pair's_order": {"agree": 3, "disagree": 0}, "mean_difference": 1.13, "mean_absolute_difference_as_percent_of_the_mean_size": 5.7, "mean_absolute_difference_in_changes_between_members_as_percent_of_their_mean_size": 13.3}, "LDA against r²SCAN+rVV10": {"on_each_member's_sign": {"agree": 3, "disagree": 0}, "on_each_pair's_order": {"agree": 3, "disagree": 0}, "mean_difference": 0.2, "mean_absolute_difference_as_percent_of_the_mean_size": 2.0, "mean_absolute_difference_in_changes_between_members_as_percent_of_their_mean_size": 26.7}, "HSE06 against r²SCAN+rVV10": {"on_each_member's_sign": {"agree": 3, "disagree": 0}, "on_each_pair's_order": {"agree": 3, "disagree": 0}, "mean_difference": -0.433, "mean_absolute_difference_as_percent_of_the_mean_size": 2.2, "mean_absolute_difference_in_changes_between_members_as_percent_of_their_mean_size": 13.3}}}]}